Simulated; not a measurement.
{"formula": "Co2MnS4", "space_group": "Imma", "property": "electric field gradients and quadrupole couplings", "method": {"name": "r²SCAN", "program": "dft", "known_error": "In our tests on 74 crystals, none a known magnet or with a U, 83 quadrupole couplings lay typically 10% from the measured ones, but small ones can be far off, and in four salts with nearly degenerate d orbitals Fe's Mössbauer splittings were mostly 1.6 to 3 times too large."}, "notes": ["The gradients are for atoms at rest. Vzz is the tensor's principal value of largest size. A coupling is the size of eQVzz/h, for the isotope's tabulated quadrupole moment Q (Stone, IAEA, INDC(NDS)-0833, 2021). A site's number counts its element's sites in the structure's order.", "The gradients are those of the magnetic state, whose order, uneven filling of the orbitals or slight distortion can give a site a gradient or an asymmetry that the structure's symmetry forbids. Where it makes a site's atoms differ, the largest is given. An NQR line leaves out the hyperfine field of that order, which would split it.", "The remaining notes are on the crystal's structure and ground state.", "Without a U, r²SCAN can turn an insulating sulfide or selenide with moments into a metal, as r²SCAN did GaV₄S₈ in our tests, though most such metals had no gap in HSE06 either.", "r²SCAN can give a metal moments that are too large, or that the real one lacks, and can choose the wrong order."], "caution": "Some of these results are doubtful; see the notes after them.", "values": {"sites": {"Co1": {"Vzz_1e21_V_per_m2": -1.9, "asymmetry": 0.38, "Vzz_axis": "at 47° to its shortest bond (to S)", "isotope": "59Co", "quadrupole_coupling_size_MHz": 19.3, "highest_NQR_line_MHz": 4.08}, "Co2": {"Vzz_1e21_V_per_m2": 1.08, "asymmetry": 0.89, "Vzz_axis": "along a", "isotope": "59Co", "quadrupole_coupling_size_MHz": 11.0, "highest_NQR_line_MHz": 2.15}, "Mn": {"Vzz_1e21_V_per_m2": 0.71, "asymmetry": 0.38, "isotope": "55Mn", "quadrupole_coupling_size_MHz": 5.64, "highest_NQR_line_MHz": 1.65}, "S1": {"Vzz_1e21_V_per_m2": 1.73, "asymmetry": 0.23, "isotope": "33S", "quadrupole_coupling_size_MHz": 2.9, "highest_NQR_line_MHz": 1.46}, "S2": {"Vzz_1e21_V_per_m2": -2.08, "asymmetry": 0.2, "isotope": "33S", "quadrupole_coupling_size_MHz": 3.49, "highest_NQR_line_MHz": 1.76}}}, "structure": {"cell": {"a": 6.788, "b": 6.835, "c": 9.631}, "sites": [["Co", "4a", 0, 0, 0], ["Co", "4e", 0, 0.25, 0.6269], ["Mn", "4c", 0.25, 0.25, 0.25], ["S", "8h", 0, 0.0087, 0.2367], ["S", "8i", 0.2253, 0.25, 0.0033]], "relaxed_in": "r²SCAN", "starting_structure": "a calculated one from the Alexandria database"}, "ground_state": {"method": "r²SCAN", "program": "dft", "energy_above_hull_meV_per_atom": 35, "magnetic_order": "ferrimagnetic"}, "notes_on_the_results": {"notes": ["At Co2, a coarser mesh of k-points changes the gradient by 14%.", "By Löwdin's projections, Co1's d orbitals hold 7.75 electrons, and dxy + dx²−y² − (dxz + dyz)/2 − dz² is −0.06, with z along the axis of Vzz; Co2's d orbitals hold 7.61 electrons, and dxy + dx²−y² − (dxz + dyz)/2 − dz² is +0.06, with z along the axis of Vzz. These counts move charge from anions to cations, so they compare only between sites with like neighbours, and to about 0.03 electron. A positive imbalance makes Vzz more positive, but uneven p orbitals, which aren't counted, often outweigh it.", "At Mn, S1 and S2, a coarser mesh of k-points may change the gradient by up to a quarter, or by 0.04 × 10²¹ V/m² where it is small.", "Where the asymmetry is near 1, Vzz's sign and axis say little.", "The remaining notes are on the crystal's structure and ground state.", "Another structure of this formula, one built by analogy with a form of NiCo₂S₄, in space group Fd-3m, lies 23 meV per atom below the crystal."]}, "run_times": {"this_property": ["r²SCAN single point with electric field gradients, 2 runs (14 atoms, spin-polarised): 44 s (400 k-points) and 89 s (10×10×10 k-mesh) on 16 vCPUs (AMD EPYC).", "r²SCAN single point (14 atoms, 400 k-points, spin-polarised): 44 s on 16 vCPUs (AMD EPYC).", "Together these used 47 vCPU-minutes."]}}